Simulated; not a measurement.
{"series": "recombinative desorption, as the cover of the other sites changes (reaction: Cl* + H* → HCl(g); crystal: Si₀.₇₅Ge₀.₂₅; face: (001)-2×1; strain: that of growth on Si; at the two atoms of one dimer (Si–Cl and Ge–H))", "what_changes": "the cover of the other sites", "about": "These values are gathered from the members' own records, and the series may have further members that aren't given here. A pair of members is compared in the methods that have both. The methods disagree on it if two put it in opposite orders, each by more than any stated margin, and it's otherwise too close to tell if one is within that margin. Signs are counted likewise. A percentage is null where the mean size is within the margin. Agreement between methods doesn't show that they're right.", "quantities": [{"quantity": "the largest rise on the whole way from the reactants to the products, any desorption included, in eV", "methods_and_checks": [{"for": ["H"], "about": "Plane-wave PAW DFT on slabs in the DFT code, with no zero-point terms. A learned potential proposed the structures, r²SCAN+rVV10 converged them, and any other method is a single point on those. This sort of step missed our check against measurements. Against 6 measured barriers to the desorption of H₂ from Si, Ge and diamond, and of HCl and HBr from Ge, with zero-point terms added and the lowest of our mechanisms for each, r²SCAN+rVV10 was off by 0.33 eV on average (15% of their mean size), and too high in 4. On the same structures the error was 0.34 eV (15%) in HSE06-D3(BJ), 0.43 eV (19%) in rev-vdW-DF2, 0.49 eV (21%) in RPBE. Of 8 differences over 0.3 eV between those cases, r²SCAN+rVV10 had the right sign in 8, and was off by 0.63 eV (39%) on average. Most of the references rest on desorption peaks with an assumed prefactor, and are uncertain by about 15%. The largest misses, on diamond, are each for one mechanism. RPBE has no dispersion term, so can put a state that dispersion binds, as it does a large adsorbed molecule, far too high. The methods' agreement is therefore also counted without it. A value “on a cluster” is a hybrid's on the slab, corrected to the named method on a cluster that is cut from it, and so isn't independent of that hybrid's."}, {"for": ["none"], "about": "Plane-wave PAW DFT on slabs in the DFT code, with no zero-point terms. A learned potential proposed the structures, r²SCAN+rVV10 converged them, and any other method is a single point on those. This sort of step missed our check against measurements. Against 6 measured barriers to the desorption of H₂ from Si, Ge and diamond, and of HCl and HBr from Ge, with zero-point terms added and the lowest of our mechanisms for each, r²SCAN+rVV10 was off by 0.33 eV on average (15% of their mean size), and too high in 4. On the same structures the error was 0.34 eV (15%) in HSE06-D3(BJ), 0.43 eV (19%) in rev-vdW-DF2, 0.49 eV (21%) in RPBE. Of 8 differences over 0.3 eV between those cases, r²SCAN+rVV10 had the right sign in 8, and was off by 0.63 eV (39%) on average. Most of the references rest on desorption peaks with an assumed prefactor, and are uncertain by about 15%. The largest misses, on diamond, are each for one mechanism. RPBE has no dispersion term, so can put a state that dispersion binds, as it does a large adsorbed molecule, far too high. The methods' agreement is therefore also counted without it."}], "members": [{"member": "H", "note": "No saddle was found.", "r²SCAN+rVV10": 2.66, "CCSD(T) on a cluster": 2.66, "HSE06-D3(BJ)": 2.62, "rev-vdW-DF2": 2.32, "RPBE": 1.99, "ωB97M-V": 2.77}, {"member": "none", "note": "No saddle was found.", "r²SCAN+rVV10": 2.44, "HSE06-D3(BJ)": 2.38, "rev-vdW-DF2": 2.11, "RPBE": 1.81}], "agreement": {"margin": 0.03, "all methods but CCSD(T) on a cluster and RPBE": {"on_each_member's_sign": {"agree": 2, "disagree": 0}, "on_each_pair's_order": {"agree": 1, "disagree": 0}}, "all methods": {"on_each_member's_sign": {"agree": 2, "disagree": 0}, "on_each_pair's_order": {"agree": 1, "disagree": 0}}, "HSE06-D3(BJ) against r²SCAN+rVV10": {"on_each_member's_sign": {"agree": 2, "disagree": 0}, "on_each_pair's_order": {"agree": 1, "disagree": 0}, "mean_difference": -0.05, "mean_absolute_difference_as_percent_of_the_mean_size": 2.0, "mean_absolute_difference_in_changes_between_members_as_percent_of_their_mean_size": 9.1}, "rev-vdW-DF2 against r²SCAN+rVV10": {"on_each_member's_sign": {"agree": 2, "disagree": 0}, "on_each_pair's_order": {"agree": 1, "disagree": 0}, "mean_difference": -0.335, "mean_absolute_difference_as_percent_of_the_mean_size": 13.1, "mean_absolute_difference_in_changes_between_members_as_percent_of_their_mean_size": 4.5}, "RPBE against r²SCAN+rVV10": {"on_each_member's_sign": {"agree": 2, "disagree": 0}, "on_each_pair's_order": {"agree": 1, "disagree": 0}, "mean_difference": -0.65, "mean_absolute_difference_as_percent_of_the_mean_size": 25.5, "mean_absolute_difference_in_changes_between_members_as_percent_of_their_mean_size": 18.2}}}, {"quantity": "the reaction energy, in eV", "methods_and_checks": [{"for": ["H"], "about": "Plane-wave PAW DFT on slabs in the DFT code, with no zero-point terms. A learned potential proposed the structures, r²SCAN+rVV10 converged them, and any other method is a single point on those. This sort of step missed our check against measurements. Against 6 measured barriers to the desorption of H₂ from Si, Ge and diamond, and of HCl and HBr from Ge, with zero-point terms added and the lowest of our mechanisms for each, r²SCAN+rVV10 was off by 0.33 eV on average (15% of their mean size), and too high in 4. On the same structures the error was 0.34 eV (15%) in HSE06-D3(BJ), 0.43 eV (19%) in rev-vdW-DF2, 0.49 eV (21%) in RPBE. Of 8 differences over 0.3 eV between those cases, r²SCAN+rVV10 had the right sign in 8, and was off by 0.63 eV (39%) on average. Most of the references rest on desorption peaks with an assumed prefactor, and are uncertain by about 15%. The largest misses, on diamond, are each for one mechanism. RPBE has no dispersion term, so can put a state that dispersion binds, as it does a large adsorbed molecule, far too high. The methods' agreement is therefore also counted without it. A value “on a cluster” is a hybrid's on the slab, corrected to the named method on a cluster that is cut from it, and so isn't independent of that hybrid's."}, {"for": ["none"], "about": "Plane-wave PAW DFT on slabs in the DFT code, with no zero-point terms. A learned potential proposed the structures, r²SCAN+rVV10 converged them, and any other method is a single point on those. This sort of step missed our check against measurements. Against 6 measured barriers to the desorption of H₂ from Si, Ge and diamond, and of HCl and HBr from Ge, with zero-point terms added and the lowest of our mechanisms for each, r²SCAN+rVV10 was off by 0.33 eV on average (15% of their mean size), and too high in 4. On the same structures the error was 0.34 eV (15%) in HSE06-D3(BJ), 0.43 eV (19%) in rev-vdW-DF2, 0.49 eV (21%) in RPBE. Of 8 differences over 0.3 eV between those cases, r²SCAN+rVV10 had the right sign in 8, and was off by 0.63 eV (39%) on average. Most of the references rest on desorption peaks with an assumed prefactor, and are uncertain by about 15%. The largest misses, on diamond, are each for one mechanism. RPBE has no dispersion term, so can put a state that dispersion binds, as it does a large adsorbed molecule, far too high. The methods' agreement is therefore also counted without it."}], "members": [{"member": "H", "r²SCAN+rVV10": 2.66, "CCSD(T) on a cluster": 2.66, "HSE06-D3(BJ)": 2.62, "rev-vdW-DF2": 2.32, "RPBE": 1.99, "ωB97M-V": 2.77}, {"member": "none", "r²SCAN+rVV10": 2.44, "HSE06-D3(BJ)": 2.38, "rev-vdW-DF2": 2.11, "RPBE": 1.76}], "agreement": {"margin": 0.03, "all methods but CCSD(T) on a cluster and RPBE": {"on_each_member's_sign": {"agree": 2, "disagree": 0}, "on_each_pair's_order": {"agree": 1, "disagree": 0}}, "all methods": {"on_each_member's_sign": {"agree": 2, "disagree": 0}, "on_each_pair's_order": {"agree": 1, "disagree": 0}}, "HSE06-D3(BJ) against r²SCAN+rVV10": {"on_each_member's_sign": {"agree": 2, "disagree": 0}, "on_each_pair's_order": {"agree": 1, "disagree": 0}, "mean_difference": -0.05, "mean_absolute_difference_as_percent_of_the_mean_size": 2.0, "mean_absolute_difference_in_changes_between_members_as_percent_of_their_mean_size": 9.1}, "rev-vdW-DF2 against r²SCAN+rVV10": {"on_each_member's_sign": {"agree": 2, "disagree": 0}, "on_each_pair's_order": {"agree": 1, "disagree": 0}, "mean_difference": -0.335, "mean_absolute_difference_as_percent_of_the_mean_size": 13.1, "mean_absolute_difference_in_changes_between_members_as_percent_of_their_mean_size": 4.5}, "RPBE against r²SCAN+rVV10": {"on_each_member's_sign": {"agree": 2, "disagree": 0}, "on_each_pair's_order": {"agree": 1, "disagree": 0}, "mean_difference": -0.675, "mean_absolute_difference_as_percent_of_the_mean_size": 26.5, "mean_absolute_difference_in_changes_between_members_as_percent_of_their_mean_size": 4.5}}}]}